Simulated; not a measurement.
{"formula": "Ba4AuBi2", "space_group": "R-3m", "property": "plasma frequency and Fermi velocity", "method": {"name": "r²SCAN+rVV10", "program": "The DFT code and BoltzTraP2 26.3.1", "known_error": "In our tests on 28 metals, its plasma frequencies missed the measured ones by 13% in the median and were mostly too high, most of all in the magnets Fe and FeSn, at 1.7 and 2.6 times the measured."}, "notes": ["BoltzTraP2 interpolated the bands from 98 irreducible k-points. The sums over the Fermi surface are at 300 K, without spin–orbit coupling. The plasma frequency is Drude's, unscreened. All electrons are taken to have one mean free path λ, which isn't calculated. Correlations that make electrons heavier are left out."], "values": {"plasma_frequency_eV": 2.0, "rms_fermi_velocity_1e5_m_per_s": 3.11, "resistivity_times_mean_free_path_1e-16_ohm_m2": 40.4, "lowest_plasma_frequency_eV": 1.97, "highest_plasma_frequency_eV": 2.05, "resistivity_times_mean_free_path_along_best_axis_1e-16_ohm_m2": 38.4, "resistivity_times_mean_free_path_along_worst_axis_1e-16_ohm_m2": 41.4}, "structure": {"cell": {"a": 5.877, "c": 28.832}, "sites": [["Ba", "6c", 0, 0, 0.1207], ["Ba", "6c", 0, 0, 0.3705], ["Au", "3a", 0, 0, 0], ["Bi", "6c", 0, 0, 0.246]], "relaxed_in": "r²SCAN+rVV10", "starting_structure": "a calculated one from the Alexandria database"}, "ground_state": {"method": "r²SCAN+rVV10", "program": "dft", "energy_above_hull_meV_per_atom": 62, "magnetic_order": "none"}, "notes_on_the_results": {"notes": ["The plasma frequency is 1.97 eV in the ab plane and 2.05 along c, with a root mean square of 2.00. On their own k-mesh, these sums have 0.65 states per eV and atom at the Fermi level.", "The resistivity times λ is 41.4 × 10⁻¹⁶ Ω m² in the ab plane and 38.4 along c, with a harmonic mean of 40.4."]}, "run_times": {"this_property": ["r²SCAN+rVV10 single point with band energies (7 atoms, 196 k-points, bands at 35 k-points): 15 s on 4 vCPUs (AMD EPYC).", "r²SCAN+rVV10 single point with band energies, 2 runs (7 atoms, 196 k-points): 15 s (bands at 98 k-points) and 17 s (bands at 320 k-points) on 16 vCPUs (AMD EPYC).", "BoltzTraP2, band interpolation and Boltzmann transport, 2 runs (7 atoms, 4 bands): 2 s (35 irreducible k-points) and 3 s (98 irreducible k-points) on 4 vCPUs (AMD EPYC).", "Together these used 9.9 vCPU-minutes."]}}